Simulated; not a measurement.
{"film": "amorphous InGaZnO₄ of low density (4.75 g/cm³)", "defect": "two H in an oxygen vacancy", "method": "Plane-wave PAW DFT in VASP 6.6.1, with the potentials In_d, Ga_d_GW, Zn, O and H, at 450 eV, in a periodic amorphous cell of about 72 metal atoms, made self-consistent at the one k-point (¼, ¼, ¼). Each run begins with a rough one in PBEsol, which in a charged cell gives a BRMIX warning, as it starts from neutral atoms. Every run is a single point at a structure that r²SCAN relaxed in our DFT code, in a cell that a learned potential had quenched. A defect's structure is a minimum from a search about one site. It needn't be the lowest there, nor its charge the stable one. The cell has one defect for about 100 O, and a uniform background cancels any charge. Its O are matched to the perfect film's by the least movement, which also names any vacant site, and a distance from the defect is from the nearest of that site and its H. r²SCAN and LAK are meta-GGAs, and HSE06 is a screened hybrid. A shift is a core electron's binding energy, as XPS sees it, less its element's mean in the perfect cell. An initial-state shift has no hole, and is that of the depth of r²SCAN's 1s level, for the metals too. A shift with the hole comes from the cost in total energy of taking an electron from one atom's O 1s, In 3d, Ga 2p or Zn 2p shell and out of the cell, while the valence electrons relax, without spin, and the atoms and the other core electrons are held. That cost less the 1s level's depth is set against its mean over eight O, or two atoms of that metal, drawn at random from the perfect cell, and the difference is added to the initial-state shift. A defect's cell is aligned with the perfect one on the levels of the half of the atoms that lie furthest from the defect. The atoms described are any hydroxyl's O, the nearest metal to any H on metal and, where electrons are trapped, the nearby metal or pair of metals whose spheres gain most s electrons in r²SCAN. Beside an H, those must also match the metals that hold the electrons in our DFT code. If that leaves no O or no metal, the most changed one is added, which is that within 4 Å whose 1s level the defect moves most, up or down. In, Ga and Zn count as bonded to O within 2.65, 2.35 and 2.5 Å, and to H within 2.45, 2.2 and 2.25, and H to O within 1.3.", "film's_making": "The film is modelled by 8 cubic, periodic and stoichiometric cells of 168 atoms, with no surface and no hydrogen of their own. A learned potential cooled each from a melt, at 10 K/ps from 1,900 to 700 K, in a swollen box that it then released, which left it less dense, with wider voids. r²SCAN relaxed the cells to zero pressure, though a cube keeps a shear stress of about 1 GPa, and aged them: it put a vacancy (neutral, and +2) or a proton at each O, or a hydride beside each metal atom, relaxed, undid that and relaxed again, and kept any form that was over 0.04 eV lower with no O–O or metal–metal bond. A wider search can still find lower ones. A sputtered or ALD film isn't made so, and its structure may differ.", "known_errors": "An initial-state shift can have the wrong sign beside a defect: in our first 450 or so defects, r²SCAN's hole added 0.4 to 1.0 eV at a hydroxyl, and took 0.3 to 1.0 eV from a metal with trapped electrons, 0.2 ± 0.1 from a hydride's metal and 0.1 ± 0.2 from an O beside a vacancy. Beside a charged defect that was alone, with no free carriers, the shifts would be roughly 0.2 eV higher for each positive charge and lower for each negative one, which can be 100% of them, and that isn't added. The few drawn atoms leave the zero of the shifts with a hole unsure by about 0.04 eV, or 8% of a shift of 0.5 eV. In five defects' cells, a cutoff of 600 eV or four k-points moved r²SCAN's shifts by at most 0.01 eV, or 2% of their mean size. Between gases, such shifts were within about 5% of those of PySCF with all electrons, though each metal had only two or three gases. No larger cell was tried, and no second code has repeated a film.", "lab_check": "Against hydroxyls' measured O 1s shifts in eight crystalline hydroxides and oxyhydroxides, r²SCAN's were 14% (0.16 eV) off on average, mostly too small, which passes our bar of 25%. LAK's and HSE06's were 12% off. In amorphous InGaZnO₄, ZnGa₂O₄ and ZnAl₂O₄, seven separations of O 1s from a metal's line, less the same in that metal's own oxide, were 92% (0.23 eV) off in r²SCAN, which misses that bar, though the sources themselves scatter by 0.1 to 0.3 eV. The shifts of metal–metal bonds in GaSe and InSe had the right sign and were 33% too small, but are too few for a test. No shift at a vacancy or a hydride was checked.", "series": "XPS shifts: pairs of H in oxygen vacancies in amorphous InGaZnO₄ of low density (4.75 g/cm³)", "cell": {"name": "cell 2, site 135", "atoms_with_no_defect": "In24 Ga24 Zn24 O96", "side_Å": 13.91, "film's_density_g/cm³": 4.75}, "charge": "+2", "hydrogen_is": "one H on metal and a hydroxyl", "metals_about_the_vacant_site_in_the_perfect_film": "GaZn2", "atoms_within_4_Å_of_the_defect_or_described_below,_by_their_numbers_in_this_cell,_xyz_in_Å": "the vacant site: 0.28 0.09 0.21; H 167: 0.00 0.00 0.00; H 168: -1.30 2.41 -2.40; O 80: -0.47 2.24 -1.87; Ga 38: -0.03 0.36 -1.53; O 149: -2.68 2.44 -3.22; Zn 59: -1.82 0.08 1.64; Zn 56: -2.69 0.52 -3.42; O 108: -2.85 3.27 -0.44; In 9: -0.66 3.00 0.20; O 75: -1.60 -0.46 -2.19; Ga 43: -3.96 2.98 -1.94; Ga 33: -2.44 3.64 -4.62; Ga 25: 1.48 2.66 -2.72; Zn 55: 2.66 1.46 0.83; O 79: 1.40 2.70 0.04; O 99: 1.51 0.73 -2.45; O 120: -2.78 -1.15 0.66; O 138: -1.69 1.97 1.72; O 112: -1.08 2.92 -5.64; Ga 47: -2.61 -1.67 -1.18; O 88: 2.87 0.18 2.34; O 81: 1.46 4.48 -2.36; O 147: 3.67 0.35 -0.40; O 105: -2.33 5.39 -4.21; O 93: 1.64 2.61 -4.56; O 90: -1.54 -0.23 3.47; O 130: -1.95 -3.27 -0.70; Ga 37: 3.36 0.70 -2.18; O 78: -0.88 5.02 0.53; O 161: -4.63 4.60 -2.37; Ga 32: 1.81 0.31 3.89", "atoms": [{"line": "O 1s of atom 80", "is": "a hydroxyl's O", "neighbours_(and_how_many_O_each_metal_has)": "Ga at 1.96 Å (3 O), Ga at 2.17 Å (5 O), In at 2.22 Å (5 O); H at 1.002 Å", "from_the_defect_Å": 1.0, "in_the_perfect_film": "Ga at 1.89 Å (4 O), Ga at 1.90 Å (4 O), In at 2.15 Å (5 O)", "moved_from_there_Å": 0.14, "initial-state_shift_in_r²SCAN_eV": 1.61, "of_which_the_change_from_the_perfect_film_eV": 1.47, "shift_with_the_hole_eV": {"r²SCAN": 2.1, "LAK": 2.2, "HSE06": 2.15}}, {"line": "Ga 2p of atom 38", "is": "the nearest metal to an H on metal", "neighbours": "O at 1.83, 1.89 and 1.96 Å; H at 1.57 Å; nearest metal Ga at 3.00 Å", "from_the_defect_Å": 1.57, "in_the_perfect_film": "O at 1.80, 1.86, 1.89 and 1.90 Å; nearest metal Ga at 2.79 Å", "moved_from_there_Å": 0.04, "initial-state_shift_in_r²SCAN_eV": 1.26, "of_which_the_change_from_the_perfect_film_eV": 0.87, "shift_with_the_hole_eV": {"r²SCAN": 1.21, "LAK": 1.23, "HSE06": 1.27}}], "other_atoms_within_4_Å": {"columns": "the atom (and its neighbours), its distance from the defect in Å, its initial-state shift in r²SCAN, and the change in that from the perfect film, in eV", "rows": ["O 149 (Ga2Zn) 1.61 1.19 0.72", "Zn 59 (3 O, was 4 O) 2.45 0.94 1.10", "Zn 56 (3 O) 2.56 1.17 0.26", "O 108 (In2GaZn) 2.65 0.63 0.26", "In 9 (5 O) 2.75 0.64 0.57", "O 75 (Ga2Zn) 2.75 1.46 0.22", "Ga 43 (4 O) 2.76 0.20 0.30", "Ga 33 (4 O) 2.78 0.00 0.22", "Ga 25 (5 O, was 4 O) 2.81 0.47 0.26", "Zn 55 (4 O) 2.81 0.06 0.52", "O 79 (InZn2) 2.84 0.09 0.63", "O 99 (Ga3) 2.97 0.64 0.31", "O 120 (InGaZn2) 3.08 1.17 0.42", "O 138 (InZn3) 3.11 0.67 0.64", "O 112 (Ga2Zn) 3.29 0.14 0.09", "Ga 47 (4 O) 3.32 0.87 0.21", "O 88 (InGaZn2) 3.36 0.27 0.07", "O 81 (Ga2Zn) 3.45 0.11 0.10", "O 147 (InGaZn) 3.46 -0.31 0.17", "O 105 (In2Ga) 3.64 -0.49 0.01", "O 93 (Ga2Zn) 3.65 -0.28 0.01", "O 90 (GaZn2) 3.75 -0.14 0.26", "O 130 (In2Ga) 3.87 0.37 0.11", "Ga 37 (4 O) 3.95 -0.25 0.29", "O 78 (In3) 3.95 0.27 0.18", "O 161 (In2Ga) 3.99 -0.08 0.09", "Ga 32 (4 O) 3.99 0.08 0.04"]}, "initial-state_shifts_in_r²SCAN_of_the_cell's_94_O_other_than_a_hydroxyl's": {"mean_change_from_the_perfect_film_of_the_17_within_4_Å_eV": 0.25, "greatest_eV": {"here": 1.46, "at_the_same_sites_in_the_perfect_film": 1.26}, "number_over_+0.8_eV": {"here": 5, "at_the_same_sites_in_the_perfect_film": 3}}, "rough_addition_to_the_shifts_beside_the_defect_if_it_were_alone,_with_no_background_or_free_carriers,_as_a_point_charge_in_the_film's_calculated_static_permittivity_eV": 0.61, "mean_seconds_for_one_hole_on_16_vCPUs,_with_the_last_two_starting_from_r²SCAN's_orbitals": {"the start in PBEsol": 328, "r²SCAN": 548, "LAK": 731, "HSE06": 3280}, "run_times": ["r²SCAN ground state, with core levels and field gradients, in VASP, 2 runs (168 to 169 atoms): 542 to 966 s each on 16 vCPUs (AMD EPYC, Intel Xeon).", "single points with a core hole in r²SCAN, then LAK, then HSE06, in VASP, 2 runs (169 atoms): 4,335 to 5,440 s each on 16 vCPUs (AMD EPYC).", "LAK ground state, with core levels and field gradients, in VASP (169 atoms): 1,020 s on 16 vCPUs (AMD EPYC).", "HSE06 ground state, with core levels and field gradients, in VASP (169 atoms): 2,097 s on 16 vCPUs (Intel Xeon)."]}